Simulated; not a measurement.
{"formula": "Ho7Rh3", "space_group": "P6_3mc", "property": "Bader charges", "method": {"name": "r²SCAN, with Bader's analysis of the density", "program": "our DFT code", "known_error": "In our tests on ten compounds of lanthanides with 4f in the core, our DFT code's charge on the lanthanide was 0.03 to 0.08 e higher than VASP's, and no other element's differed by more."}, "notes": ["Sites are numbered by element in the order of the structure's list, and are given only where an element's atoms differ by 0.05 e or more.", "A Bader charge is not an oxidation state: in a salt it's usually smaller, and in an alloy it also counts how the atoms share the space.", "Our own script averages the atoms' charges, and gives any maximum of the density on a bond between two like atoms of a non-metal or metalloid to those atoms.", "Electrons between the atoms, as in an electride, count as an atom's unless the density has a maximum there.", "The remaining notes are on the crystal's structure and ground state.", "Ho is calculated as trivalent, with its 4f electrons held in the core, so their moment and levels are left out. Its PAW file is pslibrary's, regenerated with an added f projector that was set by agreement with VASP."], "structure": {"cell": {"a": 9.69, "c": 6.126}, "sites": [["Ho", "2b", "1/3", "2/3", 0], ["Ho", "6c", 0.1237, 0.8763, 0.2057], ["Ho", "6c", 0.4586, 0.5414, 0.5165], ["Rh", "6c", 0.1898, 0.8102, 0.7797]], "relaxed_in": "r²SCAN", "starting_structure": "a calculated one from the Materials Project"}, "values": {"mean_charges_e": {"Ho": 1.02, "Rh": -2.39}, "charges_of_unlike_sites_e": {"Ho1": 1.06, "Ho2": 1.11, "Ho3": 0.92}, "mean_basin_volumes_Å3": {"Ho": 21.9, "Rh": 32.0}}, "ground_state": {"method": "r²SCAN", "program": "our DFT code", "energy_above_hull_meV_per_atom": 4, "magnetic_order_without_4f_moments": "none"}, "run_times": {"this_property": ["Our DFT code, r²SCAN single point with Bader charges (20 atoms, 200 k-points): 36 s on 16 vCPUs (AMD EPYC)."]}}